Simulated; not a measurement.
{"formula": "Cs2KMnF6", "space_group": "I4/mmm", "property": "dielectric response", "method": {"name": "r²SCAN+U (U = 1.7 eV on Mn) finite displacements for the vibrations and the Born charges, by forces and Berry phases, and HSE06 perturbation theory for the electronic permittivity, at 0 K, in its magnetic order", "program": "dft", "known_error": "In our tests of this method on magnetic insulators in which HSE06 gave a value, most of them with a U, the electronic permittivity was typically 5% from the measured one (12 crystals, whose mean errors reached 10%), and the static one typically 7% (15, many measured at room temperature, whose mean errors reached 21%)."}, "notes": ["Perturbation theory here doesn't take r²SCAN with spin, so the electronic permittivity is HSE06's, on the same structure.", "The indices and the reflectance, at normal incidence, hold well below the gap and above the vibrations, and the polarisability is by Clausius and Mossotti's relation. A single permittivity is a mean over directions, and the single index and the reflectance follow from the mean electronic permittivity. The principal indices are listed lowest first, and the birefringence is their spread.", "Tensors have x along a and y in the plane of a and b, and a Born tensor is that of the atom at its site's listed position, with a row for each direction of the field. An element's sites are numbered in the structure's order.", "The listed frequencies are harmonic, at Γ and transverse, with each degenerate set given once. Stability away from Γ wasn't calculated.", "The remaining notes are on the crystal's structure and ground state.", "In our tests on five chlorides and bromides, the gap in r²SCAN with a U was up to 1.5 eV too narrow. We have tested no fluoride, whose gap may be several eV too narrow.", "r²SCAN+U can choose the wrong magnetic order, or give one to a crystal that really has none.", "With a U, an order of the d orbitals can distort a crystal far more than it really does."], "caution": "The crystal's structure or ground state is in some doubt; see the notes after the results.", "structure": {"cell": {"a": 6.293, "c": 9.332}, "sites": [["Cs", "4d", 0, 0.5, 0.25], ["K", "2a", 0, 0, 0], ["Mn", "2b", 0, 0, 0.5], ["F", "4e", 0, 0, 0.2743], ["F", "8h", 0.2893, 0.2893, 0]], "relaxed_in": "r²SCAN+U (U = 1.7 eV on Mn)", "starting_structure": "a calculated one from the Materials Project"}, "values": {"static_permittivity": 6.88, "electronic_permittivity": 2.25, "ionic_permittivity": 4.63, "refractive_index": 1.5, "principal_refractive_indices": [1.479, 1.509, 1.509], "birefringence": 0.03, "reflectance_below_the_gap": 0.04, "electronic_polarisability_Å3_per_formula_unit": 12.9, "static_permittivity_tensor": [[7.01, 0, 0], [0, 7.01, 0], [0, 0, 6.62]], "electronic_permittivity_tensor": [[2.28, 0, 0], [0, 2.28, 0], [0, 0, 2.19]], "born_charges_e": [{"site": "Cs", "mean": 1.33, "tensor": [[1.36, 0, 0], [0, 1.36, 0], [0, 0, 1.26]]}, {"site": "K", "mean": 1.3}, {"site": "Mn", "mean": 2.92, "tensor": [[3.0, 0, 0], [0, 3.0, 0], [0, 0, 2.75]]}, {"site": "F1", "mean": -1.22, "tensor": [[-1.06, 0, 0], [0, -1.06, 0], [0, 0, -1.53]]}, {"site": "F2", "mean": -1.11, "tensor": [[-1.23, -0.45, 0], [-0.45, -1.23, 0], [0, 0, -0.88]]}], "infrared_active_frequencies_cm-1": [83, 86, 149, 165, 169, 277, 279, 334, 544], "permittivity_that_each_adds": [1.69, 0.78, 0.83, 0.3, 0.3, 0.05, 0.12, 0.29, 0.28], "other_optical_frequencies_cm-1": [63, 64, 67, 77, 171, 210, 264, 271, 317, 532], "highest_polar_longitudinal_frequency_cm-1": 597}, "ground_state": {"method": "r²SCAN+U", "program": "dft", "energy_above_hull_meV_per_atom": 0, "magnetic_order": "ferromagnetic", "kind_of_order_is_decided_in_this_method": false}, "notes_on_the_results": {"notes": ["Of the 4.63 that the ions add to the mean permittivity, 1.69 comes from the vibration at 83 cm⁻¹ (kinetic energy 44% Cs, 32% F and 15% Mn), 0.83 from that at 149 cm⁻¹ (80% F and 19% K) and 0.78 from that at 86 cm⁻¹ (44% Cs, 33% F and 14% Mn). The polar vibrations' mean frequency, weighted by what each adds and taken over inverse squares, is 106 cm⁻¹.", "The lowest optical vibration's kinetic energy is 100% Cs, and the highest one's 57% F and 43% Mn.", "The structure's symmetry forbids piezoelectricity.", "For comparison, the crystal was relaxed again and calculated wholly in PBEsol, with a U of 3.9 eV on Mn. Its volume there is 1.0% smaller. Its gap on the k-mesh is then 1.73 eV. That gives a mean electronic permittivity of 2.44 and a static one of 8.47, with the lowest vibration at 45 cm⁻¹. That relaxation, and any run in PBEsol with phonons or Berry phases, count in this record's times, but not in its values.", "The remaining notes are on the crystal's structure and ground state.", "The crystal's relaxation began in space group Fm-3m with 10 atoms in the primitive cell, and didn't keep that symmetry.", "The magnetic order is undecided, since the lowest states are too close to rank with confidence."]}, "run_times": {"this_property": ["r²SCAN+U finite-difference Γ-point phonons with their ground state (10 atoms, 75 k-points, spin-polarised): 42 s on 16 vCPUs (AMD EPYC).", "r²SCAN+U single point with Berry-phase polarisation, 12 runs (10 atoms, 5×5×5 k-mesh, spin-polarised): 14 to 37 s each on 4 vCPUs (Intel Xeon), summing to 4.6 min.", "r²SCAN+U single point with Berry-phase polarisation (10 atoms, 5×5×5 k-mesh, spin-polarised): 12 s on 16 vCPUs (Intel Xeon).", "HSE06 single point (10 atoms, 3×3×3 k-mesh, spin-polarised): 40 s on 16 vCPUs (Intel Xeon).", "HSE06 DFPT permittivity and Born charges with their ground state (10 atoms, 3×3×3 k-mesh, further k-points of its own for the field's response, spin-polarised): 2.1 min on 16 vCPUs (Intel Xeon).", "PBEsol+U single point, 5 runs (10 atoms, spin-polarised): from 4 s (3×3×3 k-mesh, light settings) to 11 s (200 k-points) on 4 vCPUs (Intel Xeon), summing to 34 s.", "PBEsol+U search for the lowest filling of the orbitals, 2 runs (10 atoms, 16 k-points, spin-polarised, light settings): 3 to 4 s each on 4 vCPUs (Intel Xeon).", "PBEsol+U relaxation (10 atoms, 75 k-points, spin-polarised, 5 steps): 11 s on 4 vCPUs (Intel Xeon).", "PBEsol+U single point with band energies, 3 runs (10 atoms, 200 k-points, spin-polarised): from 13 s (bands at 40 k-points) to 18 s (bands at 61 k-points) on 4 vCPUs (Intel Xeon), summing to 44 s.", "PBEsol+U DFPT Γ-point phonons, permittivity and Born charges with their ground state (10 atoms, 75 k-points, further k-points of its own for the field's response, spin-polarised): 20 s on 16 vCPUs (Intel Xeon).", "Together these used 89 vCPU-minutes."]}}